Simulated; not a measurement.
{"formula": "CsP7", "space_group": "Pbcm", "property": "electronic permittivity and Born charges", "method": {"name": "HSE06 perturbation theory, with the ions held, on the structure from r²SCAN+rVV10", "program": "dft", "known_error": "In our tests of HSE06 on 19 crystals without moments, the electronic permittivity was typically 2% from the measured one, and at worst 35% too low."}, "notes": ["The indices and the reflectance, at normal incidence, hold well below the gap and above the vibrations, and the polarisability is by Clausius and Mossotti's relation. A single permittivity is a mean over directions, and the single index and the reflectance follow from the mean electronic permittivity. The principal indices are listed lowest first, and the birefringence is their spread.", "Tensors have x along a and y in the plane of a and b, and a Born tensor is that of the atom at its site's listed position, with a row for each direction of the field. An element's sites are numbered in the structure's order.", "The structure's stability wasn't tested in HSE06.", "The remaining notes are on the crystal's structure and ground state.", "The gap in r²SCAN+rVV10 is typically 20 to 30% too narrow, by our tests."], "caution": "Some of these results are doubtful; see the notes after them.", "values": {"electronic_permittivity": 5.52, "refractive_index": 2.35, "principal_refractive_indices": [2.18, 2.214, 2.63], "birefringence": 0.451, "reflectance_below_the_gap": 0.162, "electronic_polarisability_Å3_per_formula_unit": 30.0, "electronic_permittivity_tensor": [[4.75, 0, 0], [0, 4.9, 0], [0, 0, 6.92]], "born_charges_e": [{"site": "Cs", "mean": 1.53, "tensor": [[1.73, 0, 0], [0, 1.63, 0.18], [0, 0.01, 1.23]]}, {"site": "P1", "mean": 0.1, "tensor": [[-0.09, -0.14, 0], [-0.16, 0.2, 0], [0, 0, 0.2]]}, {"site": "P2", "mean": -1.02, "tensor": [[-0.82, -0.02, 0], [-0.01, -0.79, 0], [0, 0, -1.45]]}, {"site": "P3", "mean": 0.11, "tensor": [[-0.06, 0.16, 0], [0.2, 0.06, 0], [0, 0, 0.33]]}, {"site": "P4", "mean": -0.35, "tensor": [[-0.14, 0.01, 0], [0.07, -0.34, -0.11], [-0.21, -0.54, -0.56]]}, {"site": "P5", "mean": -0.02, "tensor": [[-0.24, -0.06, 0], [-0.14, -0.21, 0.05], [-0.09, 0.13, 0.41]]}]}, "structure": {"cell": {"a": 9.086, "b": 9.469, "c": 9.708}, "sites": [["Cs", "4c", 0.2132, 0.25, 0], ["P", "4d", 0.0836, 0.686, 0.25], ["P", "4d", 0.2516, 0.5283, 0.25], ["P", "4d", 0.4419, 0.6624, 0.25], ["P", "8e", 0.1646, 0.6242, 0.6348], ["P", "8e", 0.3964, 0.6772, 0.5898]], "relaxed_in": "r²SCAN+rVV10", "starting_structure": "a calculated one from the Materials Project"}, "ground_state": {"method": "r²SCAN+rVV10", "program": "dft", "energy_above_hull_meV_per_atom": 0, "magnetic_order": "none"}, "notes_on_the_results": {"notes": ["Where the gap without exact exchange is narrow or closed, as it is here, HSE06's electronic permittivity can be far off."]}, "run_times": {"this_property": ["HSE06 single point (32 atoms, 3×3×3 k-mesh): 57 s on 16 vCPUs (AMD EPYC).", "HSE06 DFPT permittivity and Born charges with their ground state (32 atoms, 3×3×3 k-mesh, further k-points of its own for the field's response): 4.6 min on 32 vCPUs (AMD EPYC).", "Together these used 2.7 vCPU-hours."]}}